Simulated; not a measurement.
{"material": "P-3m1 TiSe₂(0001) on P4/mmm MnIr(110)", "family": "joints between two conductors", "design": {"substrate": "MnIr", "film": "TiSe2", "fit": 1}, "method": "One abrupt interface between two stoichiometric slabs in vacuum, at 0 K, with the film strained to the substrate. Indices are on the axes of each space group's standard setting. Each crystal was relaxed beforehand in r²SCAN+rVV10 in VASP. The learned potential PET-MAD ranked its faces and endings, and with D3 chose the arrangement, and but for magnetic metals and some other magnets set the film's thinning and inner displacements and each slab's far face, which DFT holds as they are. r²SCAN+rVV10 in our DFT code (PAW, 480 eV, dipole correction) relaxed up to 6 Å on each side of the interface, and the same atoms of each slab alone, for up to three pairs of endings. The values are those of the pair with the highest work of separation less the cost of its two cuts, which is the potential's less what the bare slabs gain in DFT.", "check_against_measurements": {"summary": "The works were compared with published values for 30 pairs. The 6 pairs of solid elements, whose values rest on estimated surface energies, were 0.27 J/m² off (root mean square), but the 24 of a metal on a carbide, nitride or boride, mostly measured as liquid drops and then raised by 28% (the median by which the solid metals' calculated surface energies exceed their liquids' measured surface tensions), were 1.3 J/m² too high on average, and their differences hardly beat predicting none (1.15 against 1.26 J/m²). The work functions of 41 faces, nearly all of elements, were 0.31 eV off, and 0.11 eV too low on average. Works between other compounds, and the distance, are unchecked. About a fifth of the library was added after this comparison: most of its magnets, ordered alloys and semimetals, every crystal of over 24 atoms, and those with Pr, Nd or a noble gas.", "properties": {"work of separation": {"bar": "missed, with an error in a change of 1.18 J/m², against a bar of 0.45 and 1.44 for predicting no change", "least_change_taken_as_resolved": "1.45 J/m²"}, "contact potential": {"bar": "missed, with an error in a change of 0.41 eV, against a bar of 0.30 and 0.82 for predicting no change", "least_change_taken_as_resolved": "0.45 eV"}}}, "warnings": ["r²SCAN often makes a magnetic metal's moments too large, as it may MnIr's.", "Nothing tests how far the two crystals would react in time, or whether this interface could be grown. Other faces, endings or oxygen contents can give very different values."], "caution": "Some of these results are doubtful; see the notes after them.", "substrate": {"formula": "MnIr", "space_group": "P4/mmm", "lattice_lengths_A": [2.728, 2.728, 3.598], "face": "(110)", "cells_in_the_ending": 1, "outer_planes_before_relaxing": "MnIr, MnIr at 1.9 Å", "on_the_relaxed_bare_face": "each element's outermost atom lies at a depth of 0.0 Å for Mn and 0.1 Å for Ir", "bare_work_function_eV": 4.88}, "film": {"formula": "TiSe2", "space_group": "P-3m1", "lattice_lengths_A": [3.546, 3.546, 6.074], "face": "(0001)", "cells_in_the_ending": 1, "outer_planes_before_relaxing": "Se, Ti at 1.5 Å", "on_the_relaxed_bare_face": "each element's outermost atom lies at a depth of 0.0 Å for Se and 1.5 Å for Ti", "note": "The lattice lengths are the unstrained crystal's, and the bare levels the strained film's.", "bare_work_function_eV": 5.66}, "fit": "6 cells of TiSe₂(0001) on 5 of MnIr(110), with [11-20] along [001], in 69.4 Å² and 96 atoms; the film is strained by +4.7% and +1.5% in the plane and −1.5% along its normal", "values": {"work_of_separation_J_per_m2": 1.74, "shortest_distance_across_A": 2.42, "contact_potential_eV": 0.78}, "standard_errors": {"contact_potential_eV": 0.16}, "definitions": {"work_of_separation_J_per_m2": "The energy to part the interface into two relaxed slabs, with the film still strained.", "shortest_distance_across_A": "The shortest distance between an atom of the substrate and one of the film.", "contact_potential_eV": "The film's work function less the substrate's, on the bare faces that join.", "standard_errors": "Rough allowances for tied endings, a field in a slab, charge in r²SCAN's bands or a semimetal's gap on the k-mesh. They aren't statistical, and leave out the method's own error."}, "search": ["the learned potential PET-MAD, with D3's dispersion, relaxed 32 placings, and has a work of separation of 1.95 J/m² for this one", "MnIr ends, before relaxing and in one cell of its face, in MnIr, MnIr at 1.9 Å", "TiSe₂ ends, before relaxing and in one cell of its face, in Se, Ti at 1.5 Å", "MnIr's (110) is (100) on the fcc-like axes that are often used for it", "the potential has no spin, and was given V in place of Mn", "in the search, magnetic MnIr kept its bulk's structure throughout"], "other_endings": [], "bonding": "shortest distance across 2.42 Å (Se–Ir, the film's atom first); contacts within 1.17 times their covalent radii and 0.7 Å of both atoms' shortest: Se–Ir 8.6 per nm² at 2.42–2.84 Å, Se–Mn 8.6 per nm² at 2.43–2.95 Å", "magnetism": ["bulk MnIr is antiferromagnetic, with 3.4 µB on Mn, which came lowest from 6 collinear starts in VASP's r²SCAN before it was relaxed, by 252 meV for each magnetic atom; longer and non-collinear orders weren't tried, and the real crystal's may differ", "in our DFT code's spheres, which differ from VASP's, its magnetic atoms nearest the interface have 3.5 to 3.8 µB on Mn, against 3.9 µB on Mn at the bare face; inside the slab they have 3.3 to 3.4 µB on Mn", "MnIr's cells are counted as magnetic ones, and its slab's moments needn't cancel", "with spins started as in the bulk, the joined cell has −1.2 µB, and its parts 0.4"], "moments_of_the_structures_atoms_bohr_magnetons": [0.08, -3.85, 3.51, 0.12, 0.03, -3.35, 3.4, -0.03, -0.1, -3.42, 3.79, -0.02, 0.08, -3.85, 3.51, 0.14, 0.02, -3.34, 3.37, -0.01, -0.12, -3.43, 3.6, -0.03, 0.1, -3.85, 3.52, 0.15, 0.06, -3.34, 3.39, -0.01, -0.1, -3.45, 3.7, 0.02, 0.09, -3.85, 3.51, 0.13, 0.02, -3.35, 3.38, -0.03, -0.11, -3.44, 3.52, -0.07, 0.09, -3.86, 3.51, 0.13, 0.03, -3.37, 3.37, -0.03, -0.11, -3.41, 3.85, 0.15, 0.0, -0.0, 0.0, 0.03, -0.51, 0.04, 0.0, 0.0, 0.0, 0.03, -0.25, 0.02, 0.0, -0.0, 0.0, 0.03, -0.33, 0.03, 0.0, 0.0, 0.0, 0.02, -0.43, 0.01, 0.0, -0.0, 0.0, 0.02, -0.24, 0.05, 0.0, -0.0, 0.0, 0.03, -0.34, 0.07], "structure": {"cell_A": [[3.598, 0.0, 0.0], [0.0, 19.292, 0.0], [0.0, 0.0, 34.56]], "symbols": "Ir Mn Mn Ir Ir Mn Mn Ir Ir Mn Mn Ir Ir Mn Mn Ir Ir Mn Mn Ir Ir Mn Mn Ir Ir Mn Mn Ir Ir Mn Mn Ir Ir Mn Mn Ir Ir Mn Mn Ir Ir Mn Mn Ir Ir Mn Mn Ir Ir Mn Mn Ir Ir Mn Mn Ir Ir Mn Mn Ir Se Ti Se Se Ti Se Se Ti Se Se Ti Se Se Ti Se Se Ti Se Se Ti Se Se Ti Se Se Ti Se Se Ti Se Se Ti Se Se Ti Se", "substrate_atoms": 60, "positions_from_the_learned_potential_A": [[1.8, 0.0, 6.89], [0.0, 1.93, 6.89], [0.0, 0.0, 8.82], [1.8, 1.93, 8.82], [1.8, 0.0, 10.75], [0.0, 1.93, 10.75], [0.0, 0.0, 12.68], [1.8, 1.93, 12.68], [1.8, 0.0, 14.61], [0.0, 1.93, 14.61], [0.0, 0.0, 16.54], [1.8, 1.93, 16.54], [1.8, 3.86, 6.89], [0.0, 5.79, 6.89], [0.0, 3.86, 8.82], [1.8, 5.79, 8.82], [1.8, 3.86, 10.75], [0.0, 5.79, 10.75], [0.0, 3.86, 12.68], [1.8, 5.79, 12.68], [1.8, 3.86, 14.61], [0.0, 5.79, 14.61], [0.0, 3.86, 16.54], [1.8, 5.79, 16.54], [1.8, 7.72, 6.89], [0.0, 9.65, 6.89], [0.0, 7.72, 8.82], [1.8, 9.65, 8.82], [1.8, 7.72, 10.75], [0.0, 9.65, 10.75], [0.0, 7.72, 12.68], [1.8, 9.65, 12.68], [1.8, 7.72, 14.61], [0.0, 9.65, 14.61], [0.0, 7.72, 16.54], [1.8, 9.65, 16.54], [1.8, 11.58, 6.89], [0.0, 13.5, 6.89], [0.0, 11.58, 8.82], [1.8, 13.5, 8.82], [1.8, 11.58, 10.75], [0.0, 13.5, 10.75], [0.0, 11.58, 12.68], [1.8, 13.5, 12.68], [1.8, 11.58, 14.61], [0.0, 13.5, 14.61], [0.0, 11.58, 16.54], [1.8, 13.5, 16.54], [1.8, 15.43, 6.89], [0.0, 17.36, 6.89], [0.0, 15.43, 8.82], [1.8, 17.36, 8.82], [1.8, 15.43, 10.75], [0.0, 17.36, 10.75], [0.0, 15.43, 12.68], [1.8, 17.36, 12.68], [1.8, 15.43, 14.61], [0.0, 17.36, 14.61], [0.0, 15.43, 16.54], [1.8, 17.36, 16.54], [0.02, 15.29, 27.67], [1.82, 16.36, 26.19], [1.82, 14.24, 24.71], [0.01, 15.48, 21.59], [1.81, 16.44, 20.02], [1.81, 14.12, 18.87], [1.82, 12.07, 27.67], [0.02, 13.15, 26.19], [0.02, 11.02, 24.71], [1.81, 12.1, 21.94], [0.01, 13.19, 20.54], [0.01, 11.15, 18.94], [0.02, 8.86, 27.67], [1.82, 9.93, 26.19], [1.82, 7.81, 24.71], [0.01, 8.88, 21.75], [1.81, 10.04, 20.4], [1.81, 7.98, 18.57], [1.82, 5.64, 27.67], [0.02, 6.72, 26.19], [0.02, 4.59, 24.71], [1.81, 5.81, 21.68], [0.01, 6.87, 20.2], [0.03, 4.57, 18.9], [0.02, 2.43, 27.67], [1.82, 3.5, 26.19], [1.82, 1.38, 24.71], [0.02, 2.39, 21.87], [1.81, 3.55, 20.54], [1.81, 1.53, 18.9], [1.82, 18.5, 27.67], [0.02, 0.29, 26.19], [0.02, 17.45, 24.71], [1.81, 18.47, 21.64], [0.02, 0.3, 20.27], [0.02, 17.63, 18.47]], "relaxed_positions_A": [[1.8, 0.0, 6.89], [0.0, 1.93, 6.89], [0.0, 0.0, 8.82], [1.8, 1.93, 8.82], [1.8, 0.0, 10.75], [0.0, 1.93, 10.75], [0.0, -0.0, 12.69], [1.8, 1.93, 12.67], [1.8, -0.0, 14.63], [0.0, 1.94, 14.58], [0.0, 0.07, 16.58], [1.8, 1.96, 16.47], [1.8, 3.86, 6.89], [0.0, 5.79, 6.89], [0.0, 3.86, 8.82], [1.8, 5.79, 8.82], [1.8, 3.86, 10.75], [0.0, 5.79, 10.75], [0.0, 3.86, 12.68], [1.8, 5.79, 12.67], [1.8, 3.87, 14.62], [-0.0, 5.79, 14.6], [-0.0, 3.86, 16.57], [1.8, 5.8, 16.47], [1.8, 7.72, 6.89], [0.0, 9.65, 6.89], [0.0, 7.72, 8.82], [1.8, 9.65, 8.82], [1.8, 7.72, 10.75], [0.0, 9.65, 10.75], [-0.0, 7.72, 12.67], [1.8, 9.65, 12.67], [1.8, 7.72, 14.6], [0.0, 9.65, 14.62], [0.0, 7.71, 16.54], [1.8, 9.63, 16.54], [1.8, 11.58, 6.89], [0.0, 13.5, 6.89], [0.0, 11.58, 8.82], [1.8, 13.5, 8.82], [1.8, 11.58, 10.75], [0.0, 13.5, 10.75], [0.0, 11.58, 12.68], [1.8, 13.51, 12.66], [1.8, 11.56, 14.63], [0.0, 13.5, 14.57], [0.0, 11.59, 16.53], [1.8, 13.48, 16.46], [1.8, 15.43, 6.89], [0.0, 17.36, 6.89], [0.0, 15.43, 8.82], [1.8, 17.36, 8.82], [1.8, 15.43, 10.75], [0.0, 17.36, 10.75], [0.0, 15.44, 12.69], [1.8, 17.37, 12.69], [1.8, 15.44, 14.62], [0.0, 17.36, 14.66], [0.0, 15.39, 16.59], [1.8, 17.36, 16.58], [0.01, 15.28, 27.75], [1.81, 16.36, 26.27], [1.81, 14.24, 24.79], [0.01, 15.41, 21.66], [1.81, 16.37, 20.12], [1.81, 14.12, 18.81], [1.81, 12.07, 27.75], [0.01, 13.14, 26.27], [0.01, 11.02, 24.79], [1.81, 12.08, 21.86], [0.01, 13.2, 20.46], [0.01, 11.09, 18.91], [0.01, 8.85, 27.75], [1.81, 9.93, 26.27], [1.81, 7.8, 24.79], [0.01, 8.86, 21.72], [1.81, 10.03, 20.36], [1.81, 7.81, 18.48], [1.81, 5.64, 27.75], [0.01, 6.71, 26.27], [0.01, 4.59, 24.79], [1.81, 5.76, 21.72], [0.01, 6.8, 20.25], [0.02, 4.55, 18.94], [0.01, 2.42, 27.75], [1.81, 3.5, 26.27], [1.81, 1.37, 24.79], [0.01, 2.39, 21.87], [1.81, 3.52, 20.52], [1.81, 1.49, 18.85], [1.81, 18.5, 27.75], [0.01, 0.28, 26.27], [0.01, 17.45, 24.79], [1.81, 18.46, 21.66], [0.01, 0.34, 20.33], [0.01, 17.61, 18.53]], "largest_force_eV_per_A": 0.055}, "notes_on_the_results": {"warnings": ["TiSe₂ has few states at its Fermi level, which its faces, strain or doping can therefore move, and it's calculated without spin–orbit coupling. On this k-mesh its slab shows a gap of 0.33 eV, within which that level is unsure, and the standard errors allow half of it."]}, "run_times": ["structure search with the learned potential PET-MAD and D3 (96 atoms): 123 s on 16 vCPUs (AMD EPYC).", "r²SCAN+rVV10 relaxation of a slab in our DFT code, 3 runs (36 to 96 atoms): 77 to 3,737 s each on 16 vCPUs (AMD EPYC, Intel Xeon).", "r²SCAN+rVV10 single point of a slab in our DFT code (96 atoms): 287 s on 60 vCPUs (AMD EPYC).", "r²SCAN+rVV10 single point of a slab in our DFT code, 2 runs (36 to 60 atoms): 95 to 211 s each on 16 vCPUs (Intel Xeon)."]}